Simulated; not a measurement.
{"formula": "Zr3Mn8Zn", "space_group": "P3m1", "property": "magnetic ground state among collinear orders", "method": {"name": "r²SCAN", "program": "dft", "known_error": "On metals of V to Ni other than oxides and halides in our tests, it told rightly whether a magnet has a net moment or is an antiferromagnet in 82 of 96, made strong magnets' net moments 14% too large on average, and gave moments to 13 of 22 that have no magnetic order. Its competing phases and elements may have used any of our builds. Put on one zero, their energies agreed within 0.13 meV per atom in nine of ten, but about one magnetic run in fifty ended in another state."}, "notes": ["The moments are spins alone, and a site's is that within a sphere whose radius is about 0.4 of its atom's shortest bond.", "A label such as Zr1 counts that element's sites, in the structure's order.", "Plain r²SCAN's moments in the antiferromagnetic metals that we tested were about right where the measured ones are large, but 1 to 2 μB too high where those are about 2 μB or less. Plain r²SCAN also gives moments, small or large, to many metals that have no magnetic order.", "r²SCAN's large moments on Mn made several metals' volumes over 5% too large in our tests."], "caution": "Some of these results are doubtful; see the notes after them.", "values": {"magnetic_order": "antiferromagnetic", "kind_of_order_is_decided_in_this_method": true, "net_moment_μB_per_formula_unit": 0.0, "site_moments_μB": {"Zr1": [0.33, -0.33], "Zr2": [0.21, -0.21], "Zr3": [0.28, -0.28], "Mn1": [3.25, -3.25], "Mn2": [3.31, -3.31], "Mn3": [3.26, -3.26, 3.19, -3.19], "Mn4": [3.34, -3.34, 3.21, -3.21]}, "list_of_orders": [{"order": "the ground state's order (spins opposed in all of the Mn2–Mn3 pairs at 2.53 Å, all of the Mn2–Mn4 pairs at 2.54 Å, 2/3 of the Mn3–Mn3 pairs at 2.59 Å and none at 2.64 Å)", "energy_meV_per_magnetic_atom": -67}, {"order": "spins opposed in 2/3 of the Mn2–Mn3 pairs at 2.53 Å, all of the Mn2–Mn4 pairs at 2.54 Å, 2/3 of the Mn3–Mn3 pairs at 2.59 Å and 2/3 at 2.64 Å", "energy_meV_per_magnetic_atom": -31}, {"order": "spins opposed in 2/3 of the Mn2–Mn3 pairs at 2.53 Å, 2/3 of the Mn2–Mn4 pairs at 2.54 Å, 2/3 of the Mn3–Mn3 pairs at 2.59 Å and 2/3 at 2.64 Å", "energy_meV_per_magnetic_atom": -30}, {"order": "spins opposed in all of the Mn2–Mn3 pairs at 2.53 Å, all of the Mn2–Mn4 pairs at 2.54 Å, none of the Mn3–Mn3 pairs at 2.59 Å and none at 2.64 Å", "energy_meV_per_magnetic_atom": 0}]}, "structure": {"cell": {"a": 5.182, "c": 8.238}, "sites": [["Zr", "1a", 0, 0, 0], ["Zr", "1a", 0, 0, 0.3636], ["Zr", "1b", "1/3", "2/3", 0.5196], ["Mn", "1c", "2/3", "1/3", 0.4355], ["Mn", "1c", "2/3", "1/3", 0.9368], ["Mn", "3d", 0.4954, 0.5046, 0.1879], ["Mn", "3d", 0.8376, 0.1624, 0.6896], ["Zn", "1b", "1/3", "2/3", 0.8824]], "relaxed_in": "r²SCAN", "starting_structure": "a calculated one, made by putting other elements into a structure from the Materials Project or the Crystallography Open Database and relaxing it with the learned potential PET-OMat"}, "ground_state": {"method": "r²SCAN", "program": "dft", "energy_above_hull_meV_per_atom": 62}, "notes_on_the_results": {"notes": ["By their coarse meshes of k-points, the list's energies can be several meV off.", "Spins are opposed in 2/3 of the Mn3–Mn3 pairs at 2.52 Å and in 2/3 of the Mn4–Mn4 pairs at 2.53 Å.", "This is the lowest state found from 50 collinear starts. The list's distances and energies, per Mn, are from rougher runs with fewer k-points, on the structure relaxed from parallel spins. With the two compared states relaxed and with the full k-points, this state lies 100 meV per Mn below the state that parallel spins led to. Some spins of a parallel start turned over by themselves, so there is no relaxed parallel state to compare with. The list leaves out further states, from −25 up.", "By our own fit to the orders' energies, the couplings compete. So a non-collinear order, which this search leaves out, is likely to be lower.", "In its magnetic order, a distortion strains the crystal by up to 1.1% and shifts atoms by up to 0.09 Å, which is averaged out in the structure that is given."]}}